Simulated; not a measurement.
{"formula": "CaSc2HfS6", "space_group": "R3", "property": "relaxed structure and formation energy", "method": {"name": "r²SCAN", "program": "dft", "known_error": "On compounds other than oxides and halides in our tests, it missed measured formation enthalpies by 0.06 eV per atom and volumes by 1.6% on average. Its competing phases and elements may have used any of our builds. Put on one zero, their energies agreed within 0.13 meV per atom in nine of ten, but about one magnetic run in fifty ended in another state."}, "notes": ["A learned potential took the relaxation's first steps, and DFT finished it. No distortion of lower symmetry was looked for, except any that an order of spins or orbitals brings, so the crystal may be unstable against one.", "The values with spin–orbit coupling rest on a further run, with no atom moved. All the others leave it out.", "The hull is built from a list of measured and predicted phases of these elements, in the same method. Most of those were relaxed by a learned potential and then loosely by DFT, which in a few left the potential's cell as it was.", "In our tests the cohesive energies of 22 transition metals missed by 0.4 eV per atom on average, and a compound carries its elements' errors in proportion.", "A label such as Sc1 counts that element's sites, in the structure's order.", "Our list of phases has no other structure of this formula, so none was compared.", "The gap in r²SCAN is typically 20 to 30% too narrow, by our tests."], "values": {"formation_energy_eV_per_atom": -2.082, "energy_above_hull_meV_per_atom": 53, "cohesive_energy_eV_per_atom": 5.5, "band_gap_eV": 2.21, "gap_is_direct": true, "least_direct_gap_eV": 2.21, "density_g_per_cm3": 3.74, "volume_Å3_per_atom": 22.26, "magnetic_order": "none", "formation_energy_with_spin_orbit_eV_per_atom": -2.081, "band_gap_with_spin_orbit_eV": 2.18, "least_direct_gap_with_spin_orbit_eV": 2.18, "dimensions_of_bonding": 3, "is_polar": true, "nearest_neighbours_Å": {"Hf–S": 2.53, "Sc–S": 2.53, "Ca–S": 2.74}, "neighbours": {"Ca": "6 S (3 at 2.74 and 3 at 2.89 Å) [CaS₆ octahedron, angles 78 to 106°]", "Sc1": "6 S (3 at 2.53 and 3 at 2.64 Å) [ScS₆ octahedron, angles 83 to 95°]", "Sc2": "6 S (3 at 2.59 and 3 at 2.61 Å) [ScS₆ octahedron, angles 80 to 97°]", "Hf": "6 S (3 at 2.53 and 3 at 2.57 Å) [HfS₆ octahedron, angles 81 to 99°]", "S1": "1 Hf at 2.53 Å, 2 Sc at 2.59 and 2.64 Å and 1 Ca at 2.89 Å", "S2": "2 Sc at 2.53 and 2.61 Å, 1 Hf at 2.57 Å and 1 Ca at 2.74 Å"}, "shortest_distances_of_other_pairs_Å": {"Sc–Hf": 3.44, "Ca–Sc": 3.56}, "lowest_mixture_of_other_formulas": [{"formula": "CaSc2S4", "space_group": "Pnma", "share_of_atoms": 0.7, "formation_energy_eV_per_atom": -2.277, "structure_is_from": "the Materials Project"}, {"formula": "HfS2", "space_group": "P-3m1", "share_of_atoms": 0.3, "formation_energy_eV_per_atom": -1.804, "structure_is_from": "the Materials Project"}], "energy_above_that_mixture_meV_per_atom": 53}, "structure": {"cell": {"a": 6.575, "c": 17.836}, "sites": [["Ca", "3a", 0, 0, 0], ["Sc", "3a", 0, 0, 0.1994], ["Sc", "3a", 0, 0, 0.7048], ["Hf", "3a", 0, 0, 0.5121], ["S", "9b", 0.0023, 0.3217, 0.1106], ["S", "9b", 0.0606, 0.7066, 0.2738]], "relaxed_in": "r²SCAN", "before_relaxation": {"source": "a calculated one from the Alexandria database", "space_group": "R3", "cell": {"a": 6.596, "c": 17.862}, "sites": [["Ca", "3a", 0, 0, 0], ["Sc", "3a", 0, 0, 0.1994], ["Sc", "3a", 0, 0, 0.7052], ["Hf", "3a", 0, 0, 0.5131], ["S", "9b", 0.0029, 0.3222, 0.1111], ["S", "9b", 0.0618, 0.7085, 0.2746]]}}, "notes_on_the_results": {"notes": ["Through its 6 S, Ca shares a face with 1 Sc, edges with 3 Sc, and corners with 3 Sc and 6 Hf. Through its 6 S, Sc1 shares a face with 1 Ca, edges with 3 Hf, and corners with 3 Ca and 6 Sc (Sc–S–Sc 131 to 144°). Through its 6 S, Sc2 shares a face with 1 Hf, edges with 3 Ca, and corners with 6 Sc (Sc–S–Sc 131 to 144°) and 3 Hf. Through its 6 S, Hf shares a face with 1 Sc, edges with 3 Sc, and corners with 6 Ca and 3 Sc.", "The formation energy is relative to fcc Ca, hcp Sc (ferromagnetic in r²SCAN, unlike the real metal; the moments lower that metal by about 40 meV per Sc atom), hcp Hf and orthorhombic S₈.", "No moments survive from a start with parallel spins.", "The band gap is direct, at Γ."]}, "run_times": {"relaxation_and_ground_state": ["The learned potential PET-MAD, first guess at the structure, which DFT may not use (10 atoms): 14 s on 4 vCPUs (Intel Xeon).", "r²SCAN single point, 3 runs (10 atoms): from 7 s (3×3×3 k-mesh) to 21 s (6×6×6 k-mesh) on 4 vCPUs (AMD EPYC), summing to 37 s.", "r²SCAN relaxation (10 atoms, 50 k-points, 6 steps): 13 s on 4 vCPUs (AMD EPYC).", "r²SCAN single point with band energies, 2 runs (10 atoms, 50 k-points): 12 s (bands at 18 k-points) and 19 s (bands at 68 k-points) on 4 vCPUs (AMD EPYC).", "r²SCAN+SOC single point with band energies (10 atoms, 3×3×3 k-mesh, bands at 9 k-points): 8 s on 16 vCPUs (AMD EPYC).", "Together these used 8.5 vCPU-minutes."]}}